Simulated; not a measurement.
{"formula": "Mg3WO6", "space_group": "R-3", "property": "point defect", "of": {"defect": "interstitial Mg"}, "method": {"name": "DD-RSH-CAM supercell at one k-point, with the atoms held where r²SCAN left them after a search in PBEsol, and corrected for its size", "program": "VASP 6.6.1, with our DFT code for the band gap and the permittivities, and pydefect 0.10.1 for the correction"}, "notes": ["Charges from +2 to 0 were calculated, in a supercell of 80 atoms whose images lie 10.2 Å apart. There, at one mean-value k-point, away from Γ, VASP relaxed nine defect structures with PBEsol, and then, with r²SCAN, the best at each charge that the defect held. A relaxation stops, often at its first step in the second functional, once it is predicted to gain under 4 meV more in the first or 8 meV in the second, and that gain is counted. One that runs out of steps may have up to 50 meV left. The size correction (after Kumagai and Oba) uses a static permittivity of 15 to 22 by axis.", "Each charge's spin was chosen at a k-point that splits degenerate levels, and in PBEsol unless another came close there, so a higher one may be the true one. Only its likeliest places were calculated, so a lower one may have been missed. Only the nearest neighbours are listed, so longer bonds may be left out.", "The remaining notes are on the crystal's structure and ground state.", "In a wide-gap oxide of Ti, V, Nb, Ta, Mo or W, the gap in r²SCAN is typically 0 to 15% below the measured edge of absorption, by our tests.", "With spin–orbit coupling a gap in r²SCAN is usually too narrow, so it needn't be nearer the real one than the gap without."], "caution": "Some of these results are doubtful; see the notes after them.", "values": {"host_band_gap_eV": 6.33, "stable_charges": [2, 1, 0], "further_charges_may_be_stable": true, "transition_levels": [{"charges": "+2/+1", "above_valence_band_eV": 4.36, "below_conduction_band_eV": 1.97}, {"charges": "+1/0", "above_valence_band_eV": 4.83, "below_conduction_band_eV": 1.5}]}, "structure": {"cell": {"a": 8.619, "c": 10.155}, "sites": [["Mg", "18f", 0.0423, 0.2698, 0.2075], ["W", "3a", 0, 0, 0], ["W", "3b", 0, 0, 0.5], ["O", "18f", 0.0211, 0.1862, 0.8859], ["O", "18f", 0.0248, 0.1979, 0.3974]], "relaxed_in": "r²SCAN", "starting_structure": "a calculated one from the Alexandria database"}, "ground_state": {"method": "r²SCAN", "program": "our DFT code", "energy_above_hull_meV_per_atom": 33, "magnetic_order": "none"}, "notes_on_the_results": {"notes": ["VASP then ran DD-RSH-CAM on four of the defect's structures and on the perfect cell, with the atoms held. Those are the states that were stable in r²SCAN or might become so, and the hybrid hasn't tested any other charge. The valence-band top is the perfect cell's highest level, moved by r²SCAN's step from its k-point to the true top, and the gap of 6.3 eV is DD-RSH-CAM's by our DFT code. These values leave out spin–orbit coupling, which narrows the ground state's gap by 0.10 eV. DD-RSH-CAM's share of exact exchange falls from 100% at short range to 26% at long range, which is the inverse of the crystal's electronic permittivity, and is half way between at 0.3 Å. Where a band edge is made of d levels whose shell isn't full, DD-RSH-CAM's gap can be far too wide: by 1 to 3 eV in the monoxides from MnO to NiO (Liu et al., 2020, J. Phys.: Condens. Matter 32, 015502). In our tests it is 0.7 eV too wide in TiO₂, whose shell is empty, and in LiCoO₂, whose cobalt has no moment, it is 6.5 eV where HSE06 gives 4.2.", "As the Fermi level rises through the gap, the defect's charge goes from +2 to +1, then 0. (+2/+1) lies 4.36 eV above the valence-band top and 1.97 eV below the conduction-band bottom. (+1/0) lies 4.83 eV above the valence-band top and 1.50 eV below the conduction-band bottom. No negative state was found to be stable in the gap.", "Counting from the valence-band top, the study from r²SCAN's energies, in HSE06's gap of 4.8 eV, has (+2/+1) at 3.28 eV; (+1/0) unsettled at 4.79 eV. That puts (+2/+1) 1.52 eV below HSE06's conduction-band bottom. That study's energy at a charge of +1 isn't plain r²SCAN's, whose self-interaction tends to spread a carrier. The trapped electron's energy is taken from its orbital, as calculated in the same structure without that carrier.", "At a charge of +2, it has 6 O at 1.96 to 2.09 Å. At a charge of +1, with one unpaired electron and 83% of the atoms' spin on one W, it has 6 O at 1.97 to 2.10 Å. At a charge of 0, with two unpaired electrons and 86% of the atoms' spin on two W, it has 6 O at 2.03 to 2.08 Å.", "With self-interaction taken out, the study in r²SCAN traps an electron 1.52 eV from the conduction-band bottom, at a charge of +1. Methods can differ by half an eV or more on such a carrier, even on one structure.", "No run was made at a negative charge, since the search stops where PBEsol shows no level of the defect's own for more electrons, so such a state isn't ruled out."], "on_the_method": {"known_error": "This sort of defect wasn't checked systematically, but donors' levels deeper than 0.1 eV were 0.4 eV from measured ones on average, and anion vacancies' 0.2 eV."}}, "run_times": {"this_property": ["Our DFT code, r²SCAN DFPT permittivity and Born charges with their ground state (20 atoms, 54 k-points, further k-points of its own for the field's response): 14 s on 16 vCPUs (AMD EPYC).", "Our DFT code, RPA@r²SCAN dielectric matrix at one q-point with its ground state (20 atoms, 4 k-points, 908 empty bands, 150 eV screening cutoff): 18 s on 16 vCPUs (AMD EPYC).", "Our DFT code, DD-RSH-CAM single point (20 atoms, 3×3×3 k-mesh): 27 s on 16 vCPUs (AMD EPYC).", "Our DFT code, DD-RSH-CAM's screened stand-in single point with band energies (20 atoms, 3×3×3 k-mesh, bands at 5 k-points): 68 s on 16 vCPUs (AMD EPYC).", "Our DFT code, r²SCAN single point (20 atoms, 54 k-points): 12 s on 4 vCPUs (AMD EPYC).", "Our DFT code, HSE06 single point with band energies (20 atoms, 3×3×3 k-mesh, bands at 5 k-points): 60 s on 16 vCPUs (AMD EPYC).", "Our DFT code, r²SCAN single point with band energies (20 atoms, 108 k-points, bands at 4 k-points): 12 s on 4 vCPUs (AMD EPYC).", "Our DFT code, r²SCAN DFPT Γ-point phonons, permittivity and Born charges with their ground state (20 atoms, 54 k-points, further k-points of its own for the field's response): 34 s on 16 vCPUs (AMD EPYC).", "pydefect, finite-size charge corrections, 18 runs: 2 to 4 s each on 4 vCPUs (Intel Xeon), summing to 45 s.", "Its runs, timed or not, include those on the perfect crystal, and the semilocal search for the defect's structures."]}}